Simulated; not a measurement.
{"formula": "Zr6CuAu", "space_group": "Pm-3", "property": "orbital make-up of the electronic states", "method": {"name": "r²SCAN, with Löwdin's projections of the states", "program": "our DFT code", "known_error": "In our tests on 61 crystals, our DFT code and VASP agreed within 0.05 eV on a centre and 1 point on a share nine times in ten, but another choice of orbitals often changes a share by 10 to 60% of itself, and typically moves a centre by 0.1 eV, or by 0.3 for an early metal's d and 0.7 for a metal's p."}, "notes": ["Our DFT code projects the states on free atoms' orbitals, made orthogonal by Löwdin's method, and our own script averages over energy, so counts and shares are approximate.", "A shell's centre is the mean energy of the middle 80% of its filled states, over all its element's atoms, and its marks are the means around their 10% and 90% points. Its count includes its share of the bonds, so a formally empty shell has one too.", "Energies are from the Fermi level, and states are counted down to −12 eV, or −17 for Zr 4d. A shell may have gaps between its marks, so its centre is a mean and needn't be a level. Weight in a distant band can pull a mark far out, and the centre too.", "Densities of states are of both spins, and are converged to about 5%, except beside narrow peaks and in dips. Those at the Fermi level are averaged over about 0.1 eV, so beside a steep edge they take in its tail.", "The rest of the states lies in shells that aren't named, such as most elements' outer s, or in no orbital, as between the atoms. Most metals' empty p shells aren't projected on, so their neighbours' counts and shares take in part of that weight.", "These states are calculated without spin–orbit coupling, which would split Au 5d."], "structure": {"cell": {"a": 5.476}, "sites": [["Zr", "6f", 0.2484, 0, 0.5], ["Cu", "1a", 0, 0, 0], ["Au", "1b", 0.5, 0.5, 0.5]], "relaxed_in": "r²SCAN", "starting_structure": "a calculated one from the Alexandria database"}, "values": {"filled_shells": {"Zr 4d": {"electrons_per_atom": 3.2, "centre_eV": -1.27, "lower_mark_eV": -3.8, "upper_mark_eV": -0.2}, "Cu 3d": {"electrons_per_atom": 9.6, "centre_eV": -3.0, "lower_mark_eV": -3.2, "upper_mark_eV": -2.3}, "Au 5d": {"electrons_per_atom": 9.4, "centre_eV": -5.14, "lower_mark_eV": -5.3, "upper_mark_eV": -4.4}}, "states_at_the_fermi_level_per_eV_per_atom": 1.18, "mean_states_per_eV_per_atom_in_ranges_from_the_fermi_level": {"−1.5 to 0 eV": 1.31, "−0.3 to 0 eV": 1.25, "0 to 0.3 eV": 0.93, "0 to 1.5 eV": 1.02}, "shares_at_the_fermi_level_percent": {"Zr 4d": 85, "Cu 3d": 2, "Au 5d": 1, "the rest": 12}, "states_at_the_fermi_level_per_eV_per_atom_of_its_element": {"Zr 4d": 1.34, "Cu 3d": 0.19, "Au 5d": 0.14}}, "ground_state": {"method": "r²SCAN", "program": "our DFT code", "energy_above_hull_meV_per_atom": 63, "magnetic_order": "none"}, "notes_on_the_results": {"notes": ["Within 1.5 eV of the Fermi level the density of states, per eV and atom and averaged over about 0.1 eV, is highest (1.99) at +1.00 eV. It stays above half of that from +0.83 to +1.48 eV. Within 1.5 eV of the Fermi level it is lowest (0.31) at +0.50 eV."]}, "run_times": {"this_property": ["Our DFT code, r²SCAN single point with density of states (8 atoms, 7×7×7 k-mesh, 12×12×12 k-mesh for the density of states): 28 s on 4 vCPUs (AMD EPYC)."]}}